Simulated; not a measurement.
{"formula": "Mg8NiIr2", "space_group": "C2/m", "property": "orbital make-up of the electronic states", "method": {"name": "r²SCAN, with Löwdin's projections of the states", "program": "our DFT code", "known_error": "In our tests on 61 crystals, our DFT code and VASP agreed within 0.05 eV on a centre and 1 point on a share nine times in ten, but another choice of orbitals often changes a share by 10 to 60% of itself, and typically moves a centre by 0.1 eV, or by 0.3 for an early metal's d and 0.7 for a metal's p."}, "notes": ["Our DFT code projects the states on free atoms' orbitals, made orthogonal by Löwdin's method, and our own script averages over energy, so counts and shares are approximate.", "A shell's centre is the mean energy of the middle 80% of its filled states, over all its element's atoms, and its marks are the means around their 10% and 90% points. Its count includes its share of the bonds, so a formally empty shell has one too.", "Energies are from the Fermi level, and states are counted down to −12 eV. A shell may have gaps between its marks, so its centre is a mean and needn't be a level. Weight in a distant band can pull a mark far out, and the centre too.", "Densities of states are of both spins, and are converged to about 5%, except beside narrow peaks and in dips. Those at the Fermi level are averaged over about 0.1 eV, so beside a steep edge they take in its tail.", "These states are calculated without spin–orbit coupling, which would split Ir 5d."], "caution": "Some of these results are doubtful; see the notes after them.", "values": {"filled_shells": {"Ni 3d": {"electrons_per_atom": 9.2, "centre_eV": -1.47, "lower_mark_eV": -2.1, "upper_mark_eV": -1.0}, "Ir 5d": {"electrons_per_atom": 8.8, "centre_eV": -2.24, "lower_mark_eV": -3.4, "upper_mark_eV": -1.2}}, "states_at_the_fermi_level_per_eV_per_atom": 0.46, "mean_states_per_eV_per_atom_in_ranges_from_the_fermi_level": {"−1.5 to 0 eV": 0.72, "−0.3 to 0 eV": 0.39, "0 to 0.3 eV": 0.43, "0 to 1.5 eV": 0.36}, "shares_at_the_fermi_level_percent": {"Ir 5d": 21, "Ni 3d": 9, "the rest": 70}, "states_at_the_fermi_level_per_eV_per_atom_of_its_element": {"Ni 3d": 0.46, "Ir 5d": 0.53}}, "structure": {"cell": {"a": 14.684, "b": 4.512, "c": 6.334, "beta": 114.04}, "sites": [["Mg", "4i", 0.1317, 0, 0.4194], ["Mg", "4i", 0.1569, 0, 0.902], ["Mg", "4i", 0.3229, 0, 0.7875], ["Mg", "4i", 0.4882, 0, 0.2633], ["Ni", "2a", 0, 0, 0], ["Ir", "4i", 0.3156, 0, 0.3309]], "relaxed_in": "r²SCAN", "starting_structure": "a calculated one from the Alexandria database"}, "ground_state": {"method": "r²SCAN", "program": "our DFT code", "energy_above_hull_meV_per_atom": 72, "magnetic_order": "none"}, "notes_on_the_results": {"notes": ["Within 1.5 eV of the Fermi level the density of states, per eV and atom and averaged over about 0.1 eV, is highest (2.28) at −1.45 eV. It stays above half of that from −1.93 to −1.23 eV, which reaches beyond those 1.5 eV. Within 1.5 eV of the Fermi level it is lowest (0.27) at +1.40 eV.", "The rest of the states lies in shells that aren't named, such as most elements' outer s, or in no orbital, as between the atoms. At the Fermi level it is so large that the named shells are a poor description. Most metals' empty p shells aren't projected on, so their neighbours' counts and shares take in part of that weight."]}, "run_times": {"this_property": ["Our DFT code, r²SCAN single point with density of states (11 atoms, 384 k-points, 2,700-point k-mesh for the density of states): 54 s on 16 vCPUs (AMD EPYC)."]}}